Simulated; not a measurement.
{"formula": "Y8Sb3Te4S", "space_group": "R-3m", "property": "optical response and colour of a metal", "method": {"name": "r²SCAN+rVV10", "program": "dft", "known_error": "In our tests on 21 metals, its reflectance near 633 nm missed the measured one by 4 percentage points in the median, but by 19 to 28 in copper, TiN and AuAl₂, and in an earlier test by 38 in VN."}, "notes": ["The spectrum is that of independent particles, without local fields or spin–orbit coupling. The free electrons' damping isn't calculated, but taken as 0.1 eV. The transitions between bands are smeared by 0.1 eV, and their lifetimes, which would smooth peaks and dips, are left out.", "A reflectance is a flat surface's at normal incidence, and the colour is that of its mirror reflection in daylight. They and ε are means over polarisations. The film is free-standing and has that mean ε, and the sunlight is AM1.5G. The sphere is far smaller than the wavelength, and a value for a range is a mean over photon energy. The dip is the lowest clear local minimum from 390 to 750 nm, and its place is only rough.", "The lowest plasmon is taken as the first energy at which ε₁ rises through zero with an ε₂ under 2, or under 5 if that zero is sharp. The strongest peak of energy loss can lie far higher. Over 8 eV ε₁ often grazes zero, so the plasmon can be many eV wide, and another zero could have counted. Its energy hasn't been tested against measurement."], "structure": {"cell": {"a": 8.574, "c": 21.308}, "sites": [["Y", "6c", 0, 0, 0.2461], ["Y", "18h", 0.1573, 0.8427, 0.5752], ["Sb", "9d", 0.5, 0, 0.5], ["Te", "3a", 0, 0, 0], ["Te", "9e", 0.5, 0, 0], ["S", "3b", 0, 0, 0.5]], "relaxed_in": "r²SCAN+rVV10", "starting_structure": "a calculated one from the Alexandria database"}, "values": {"unscreened_plasma_energy_of_free_electrons_eV": 3.04, "least_unscreened_plasma_energy_over_polarisations_eV": 2.87, "polarisation_of_plasmon_and_onset": "none, as they are those of the mean ε", "lowest_plasmon_eV": 15.72, "interband_onset_eV": null, "reflectance_percent": {"450 nm": 30, "550 nm": 28, "633 nm": 25, "650 nm": 24}, "permittivity_at_633_nm": {"ε1": 4.4, "ε2": 5.3}, "dip_in_reflectance": {"wavelength_nm": 720, "reflectance_percent": 24}, "interband_ε2": {"0.5 eV": 25, "0.75 eV": 24, "1 eV": 11, "1.25 eV": 6.0, "1.5 eV": 4.9, "2 eV": 5.2, "3 eV": 7.2, "5 eV": 8.9}, "colour_CIELAB": {"L*": 60, "a*": -3, "b*": -3, "C*": 4}, "sunlight_absorbed_by_an_opaque_piece_percent": 59, "daylight_through_a_10_nm_film_percent": 54, "width_of_hyperbolic_range_eV": 0.0, "absorption_of_a_small_sphere_in_water_um2_per_um3": {"400 to 700 nm": 14, "700 to 1350 nm": 16}, "mean_interband_ε2_from_800_to_2500_nm": 14}, "ground_state": {"method": "r²SCAN+rVV10", "program": "dft", "energy_above_hull_meV_per_atom": 36, "magnetic_order": "none"}, "notes_on_the_results": {"notes": ["The free electrons' plasma energy is 3.04 eV (3.1 across c and 2.9 along c). The mean ε₁ first rises through zero at 1.49 eV, but with an ε₂ of 5.2 that is too damped to count as a plasmon. The lowest zero that is sharp, or has little loss, is the plasmon at 15.72 eV.", "Up to 8 eV, the mean ε₂ of the transitions between bands has a local peak of 9.5 at 4.6 eV. It is already over 1 at 0.3 eV, the lowest energy that is looked at, so no onset is given. A clear window, in which it stays under 1 just above the plasmon, is looked for only where the plasmon lies under 5 eV.", "At 633 nm, depending on the polarisation, it reflects 23% across c and 27% along c, a contrast of 4 points.", "Between 0.5 and 5 eV, a small sphere of it in water absorbs with its most prominent peak at 1.36 eV, where its cross-section for each volume is 26 μm² per μm³ and ε is −2.8 + 4.8i for the polarisation that absorbs most. By 5 eV that cross-section has risen further, to 44. The sphere's plasmon needs ε₁ near −3.5 and a small ε₂.", "From 5.61 eV to 5.86 eV, ε₁ is negative for one polarisation and positive for another, and that is the widest of several such stretches. But to count as hyperbolic it has to be larger in size than ε₂ in both, and no such range is 0.05 eV wide. Within that stretch it comes nearest at 5.77 eV, where ε is −0.39 + 8.0i across c and 0.40 + 8.2i along c."]}, "run_times": {"this_property": ["r²SCAN+rVV10 single point with independent-particle optics (16 atoms, 5×5×5 k-mesh, 266 bands, k·p interpolation between the k-points): 46 s on 16 vCPUs (AMD EPYC)."]}}